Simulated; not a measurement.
{"formula": "CaZrO3", "space_group": "Pnma", "property": "lattice thermal conductivity", "of": {"temperature_K": 600}, "method": {"name": "the phonons' Boltzmann equation with three-phonon, four-phonon and isotope scattering, and wave-like tunnelling between branches, on forces from r²SCAN", "program": "The DFT code, phono3py 4.13 and FourPhonon 1.3, with our own scripts for the force constants", "known_error": "In our test of r²SCAN near 300 K on 7 crystals with such strongly damped phonons, it was typically a factor of 1.4 from the measured value, and mostly too low."}, "notes": ["The conductivity is a mean over directions, for the perfect lattice as it is at 0 K, whether or not that survives to this temperature.", "The force constants were fitted to the forces in 70 randomly displaced supercells, with Born charges found by perturbation theory with r²SCAN.", "The strongest bonds set the cubic forces' share, which says little of a loosely held atom.", "The carriers' medians are weighted by the heat that each mode carries, and that of the free path needn't be the product of the other two. These medians follow whichever modes still carry the heat, so more scattering can raise them.", "Branches are counted from the lowest at each wavevector.", "The phonons' mesh has 315 wavevectors, and a listed mode's share of the heat is that of all its equivalent wavevectors together. The modes nearest Γ also stand for the longer waves that the mesh misses, so their shares, and those of the lowest frequencies, depend on the mesh. The four-phonon rates are sampled at random, so the lifetime and share of a mode that is scattered mostly that way can be far off.", "Tunnelling between branches is in the conductivity, and is left out of the shares of the heat and of the medians. Tunnelling isn't calculated again for any figure in grains, with one isotope or without four-phonon scattering.", "The grains' walls are taken to scatter every phonon.", "Wavevectors q are in the reciprocal axes of the conventional cell.", "The remaining notes are on the crystal's structure and ground state.", "The gap in r²SCAN is typically 20 to 30% too narrow, by our tests."], "caution": "Some of these results are doubtful; see the notes after them.", "structure": {"cell": {"a": 5.77, "b": 8.013, "c": 5.579}, "sites": [["Ca", "4c", 0.0516, 0.25, 0.4861], ["Zr", "4a", 0, 0, 0], ["O", "4c", 0.4583, 0.25, 0.6079], ["O", "8d", 0.2002, 0.5573, 0.6976]], "relaxed_in": "r²SCAN", "starting_structure": "a measured one from the Crystallography Open Database"}, "values": {"conductivity_W_per_m_K": 2.5, "conductivity_by_axis_W_per_m_K": {"a": 2.3, "b": 2.6, "c": 2.6}, "isotopically_pure_conductivity_W_per_m_K": 2.5, "conductivity_in_100_nm_grains_W_per_m_K": 2.2, "lattice_thermal_diffusivity_mm2_per_s": 0.83, "isochoric_heat_capacity_MJ_per_m3_K": 3.02, "heat_carriers": {"median_free_path_nm": 11, "median_speed_km_per_s": 3.7, "median_lifetime_ps": 2.5, "percent_of_heat_capacity_that_carries_half_the_heat": 0.46}, "frequency_below_which_heat_is_carried_cm-1": {"50%": 79, "90%": 302}, "percent_of_heat_by_frequency_cm-1": {"0 to 50": 23, "50 to 100": 43, "100 to 150": 9, "150 to 200": 6, "200 to 250": 5, "250 to 300": 5, "300 to 350": 3, "350 to 400": 2, "over 400": 5}, "percent_of_heat_by_branch": {"1": 24, "2": 19, "3": 23, "4": 1, "5": 1, "6": 1, "7 to 60": 31}, "modes_that_carry_the_most_heat": [{"branch": 1, "at": "q = (0, 0, 1/9)", "equivalent_wavevectors": 2, "frequency_cm-1": 28, "speed_km_per_s": 4.1, "lifetime_ps": 28, "percent_of_heat": 4.3}, {"branch": 3, "at": "q = (0, 0, 1/9)", "equivalent_wavevectors": 2, "frequency_cm-1": 50, "speed_km_per_s": 7.4, "lifetime_ps": 8.3, "percent_of_heat": 4.2}, {"branch": 3, "at": "q = (0, 1/5, 0)", "equivalent_wavevectors": 2, "frequency_cm-1": 65, "speed_km_per_s": 7.5, "lifetime_ps": 5.4, "percent_of_heat": 3.9}, {"branch": 3, "at": "q = (1/7, 0, 0)", "equivalent_wavevectors": 2, "frequency_cm-1": 67, "speed_km_per_s": 7.7, "lifetime_ps": 4.8, "percent_of_heat": 3.6}, {"branch": 1, "at": "q = (0, 1/5, 0)", "equivalent_wavevectors": 2, "frequency_cm-1": 35, "speed_km_per_s": 4.0, "lifetime_ps": 15, "percent_of_heat": 3.2}, {"branch": 3, "at": "q = (1/7, 1/5, 0)", "equivalent_wavevectors": 4, "frequency_cm-1": 90, "speed_km_per_s": 7.1, "lifetime_ps": 2.8, "percent_of_heat": 2.9}, {"branch": 3, "at": "q = (0, 1/5, 1/9)", "equivalent_wavevectors": 4, "frequency_cm-1": 79, "speed_km_per_s": 6.9, "lifetime_ps": 3.0, "percent_of_heat": 2.9}, {"branch": 3, "at": "q = (1/7, 0, 1/9)", "equivalent_wavevectors": 4, "frequency_cm-1": 84, "speed_km_per_s": 7.4, "lifetime_ps": 2.5, "percent_of_heat": 2.8}], "heat_capacity_weighted_anharmonic_linewidth_percent_of_frequency": 6.9, "cubic_forces_at_classical_thermal_displacements_percent_of_harmonic": 21, "four_phonon_percent_of_heat_carrying_phonons_scattering": 22, "tunnelling_percent_of_conductivity": 36}, "ground_state": {"method": "r²SCAN", "program": "dft", "energy_above_hull_meV_per_atom": 0, "magnetic_order": "none"}, "notes_on_the_results": {"notes": ["The conductivity would be 23% higher without four-phonon scattering, and unchanged in the relaxation-time approximation.", "Our own correction for the longest sound waves, which phono3py's mesh samples poorly, gives 11% of the conductivity.", "At 600 K its phonons are strongly damped. Heat then also shifts their frequencies, which is left out, and can change the value by a third or more.", "A separate calculation of its harmonic spectrum, by frozen waves, found no imaginary mode at its own wavevectors.", "The remaining notes are on the crystal's structure and ground state.", "Learned potentials relaxed some other structures of this formula and put them higher, and DFT didn't calculate them, so one may still be lower."]}, "run_times": {"this_property": ["Drawing of randomly displaced supercells: 2 s on 4 vCPUs (Intel Xeon).", "r²SCAN single point, 74 runs: from 7 s (60 atoms, 2×2×2 k-mesh) to 48 s (100 atoms, 4 k-points) on 16 vCPUs, summing to 19 min.", "r²SCAN DFPT permittivity and Born charges with their ground state (20 atoms, 36 k-points, 144-point k-mesh for the field's response in a reduced basis): 1.9 min on 16 vCPUs (AMD EPYC).", "phono3py and FourPhonon, phonon Boltzmann transport with three-phonon scattering and randomly sampled four-phonon processes, after a fit of force constants to given forces (20 atoms, 315 three-phonon q-points): 4.2 min on 16 vCPUs (AMD EPYC).", "Together these used 6.6 vCPU-hours."]}}